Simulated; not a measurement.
{"formula": "Ti3O4", "space_group": "Fmm2", "property": "electric field gradients and quadrupole couplings", "method": {"name": "r²SCAN+U (U = 1.4 eV on Ti)", "program": "dft", "known_error": "In our tests on 74 crystals, none a known magnet or with a U, 83 quadrupole couplings lay typically 10% from the measured ones, but small ones can be far off, and in four salts with nearly degenerate d orbitals Fe's Mössbauer splittings were mostly 1.6 to 3 times too large."}, "notes": ["The gradients are for atoms at rest. Vzz is the tensor's principal value of largest size. A coupling is the size of eQVzz/h, for the isotope's tabulated quadrupole moment Q (Stone, IAEA, INDC(NDS)-0833, 2021). A site's number counts its element's sites in the structure's order.", "The gradients are those of the magnetic state, whose order, uneven filling of the orbitals or slight distortion can give a site a gradient or an asymmetry that the structure's symmetry forbids. Where it makes a site's atoms differ, the largest is given. An NQR line leaves out the hyperfine field of that order, which would split it.", "The remaining notes are on the crystal's structure and ground state.", "r²SCAN+U can choose the wrong magnetic order, or give one to a crystal that really has none.", "A U can give moments to a compound with one d electron that really has none, as it does the metal SrVO₃, and VO₂, whose ions really pair."], "caution": "The crystal's structure or ground state is in some doubt; see the notes after the results.", "structure": {"cell": {"a": 6.15, "b": 8.242, "c": 5.792}, "sites": [["Ti", "4a", 0, 0, 0], ["Ti", "8b", 0.25, 0.25, 0.237], ["O", "8c", 0, 0.2489, 0.4883], ["O", "8d", 0.2483, 0, 0.7446]], "relaxed_in": "r²SCAN+U (U = 1.4 eV on Ti)", "starting_structure": "a calculated one from the Materials Project"}, "values": {"sites": {"Ti1": {"Vzz_1e21_V_per_m2": -7.26, "asymmetry": 0.12, "Vzz_axis": "along b (towards a neighbouring O)", "isotope": "49Ti", "quadrupole_coupling_size_MHz": 43.4, "highest_NQR_line_MHz": 9.28}, "Ti2": {"Vzz_1e21_V_per_m2": 4.81, "asymmetry": 0.24, "Vzz_axis": "along b (towards a neighbouring O)", "isotope": "49Ti", "quadrupole_coupling_size_MHz": 28.7, "highest_NQR_line_MHz": 6.11}, "O1": {"Vzz_1e21_V_per_m2": -0.38, "asymmetry": 0.5, "isotope": "17O", "quadrupole_coupling_size_MHz": 0.234, "highest_NQR_line_MHz": 0.067}, "O2": {"Vzz_1e21_V_per_m2": -4.86, "asymmetry": 0.38, "isotope": "17O", "quadrupole_coupling_size_MHz": 3.01, "highest_NQR_line_MHz": 0.878}}}, "ground_state": {"method": "r²SCAN+U", "program": "dft", "energy_above_hull_meV_per_atom": 65, "magnetic_order": "antiferromagnetic"}, "notes_on_the_results": {"notes": ["The remaining notes are on the crystal's structure and ground state.", "The crystal's relaxation began in space group I4/mmm with 7 atoms in the primitive cell, and didn't keep that symmetry.", "The lowest calculated mixture of competing phases rests on the fitted energy of Ti, with which that metal's compounds are usually off by 0.1 eV for each of its atoms, and seldom by over 0.3. Alloys and other metal-rich compounds of Ti are left out in r²SCAN+U, and one of them might lower the mixture.", "Against the structure on which the magnetic orders were first compared, the lowest one's relaxation strains the crystal by up to 3.3% and shifts atoms by up to 0.05 Å.", "The electrons with a U may settle in several states, and this is the lowest that a search found in this cell."]}, "run_times": {"this_property": ["r²SCAN+U single point with electric field gradients (14 atoms, 300 k-points, spin-polarised): 20 s on 16 vCPUs (AMD EPYC)."]}}